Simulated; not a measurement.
{"formula": "K2Mg2BiSb", "space_group": "P4mm", "property": "band gap", "method": {"name": "HSE06, without phonons or spin–orbit coupling, but for the values that name the coupling", "program": "dft", "known_error": "In our tests on 56 compounds of Tl, Pb or Bi, HSE06 without spin–orbit coupling missed the measured gap by 0.5 eV on average, and was usually too wide."}, "notes": ["The change that spin–orbit coupling makes to the gap is from HSE06 made self-consistent with it.", "In our tests on 16 gaps under 4 eV, HSE06 with the coupling was 0.2 eV narrower than measured on average, and it can be 1 eV narrower in an ionic crystal."], "values": {"band_gap_eV": 1.52, "gap_type": "direct", "valence_top_at": "Γ", "conduction_bottom_at": "Γ", "least_direct_gap_eV": 1.52, "band_gap_with_spin_orbit_eV": 1.07, "least_direct_gap_with_spin_orbit_eV": 1.07}, "structure": {"cell": {"a": 4.837, "c": 8.251}, "sites": [["K", "1a", 0, 0, 0], ["K", "1b", 0.5, 0.5, 0.2964], ["Mg", "2c", 0.5, 0, 0.6533], ["Bi", "1a", 0, 0, 0.4445], ["Sb", "1b", 0.5, 0.5, 0.8524]], "relaxed_in": "r²SCAN+rVV10", "starting_structure": "a calculated one from the Open Quantum Materials Database"}, "ground_state": {"method": "r²SCAN+rVV10", "program": "dft", "energy_above_hull_meV_per_atom": 1, "band_gap_eV": 1.42, "band_gap_with_spin_orbit_eV": 1.02, "magnetic_order": "none"}, "notes_on_the_results": {"notes": ["The valence bands are as high at Z, to within 0.01 eV."]}, "run_times": {"this_property": ["HSE06 single point with band energies, 2 runs (6 atoms): 7 s (18 k-points, bands at 1 k-point) and 26 s (72 k-points, bands at 4 k-points) on 16 vCPUs (Intel Xeon).", "HSE06+SOC single point with band energies (6 atoms, 18 k-points, bands at 1 k-point): 45 s on 16 vCPUs (Intel Xeon).", "Together these used 21 vCPU-minutes."]}}